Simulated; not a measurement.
{"formula": "NaHI2O6", "space_group": "C2/c", "property": "electric field gradients and quadrupole couplings", "method": {"name": "r²SCAN", "program": "dft", "known_error": "In our tests on 74 crystals, 83 quadrupole couplings of various elements lay typically 10% from the measured ones, and within 25% four times in five, though small ones can be far off."}, "notes": ["The gradients are for atoms at rest. Vzz is the tensor's principal value of largest size. A coupling is the size of eQVzz/h, for the isotope's tabulated quadrupole moment Q (Stone, IAEA, INDC(NDS)-0833, 2021). A site's number counts its element's sites in the structure's order.", "Spin–orbit coupling is left out, which can move the gradients at and beside I. In our tests it moved some heavy elements' by next to nothing, and Bi's in Bi₂Se₃ by over half.", "Our tests had no ²H. Where water or a CH₃, NH₃ or NH₄ group turns, a measured coupling is an average, and can be far smaller.", "The remaining notes are on the crystal's structure and ground state.", "The gap in r²SCAN is typically 20 to 30% too narrow, by our tests."], "caution": "Some of these results are doubtful; see the notes after them.", "values": {"sites": {"Na": {"Vzz_1e21_V_per_m2": -0.93, "asymmetry": 0.96, "isotope": "23Na", "quadrupole_coupling_size_MHz": 2.33, "highest_NQR_line_MHz": 1.33}, "H": {"Vzz_1e21_V_per_m2": 0.59, "asymmetry": 0.2, "isotope": "2H", "quadrupole_coupling_size_MHz": 0.04, "highest_NQR_line_MHz": 0.032}, "I": {"Vzz_1e21_V_per_m2": -57.1, "asymmetry": 0.29, "Vzz_axis": "at 56° to its shortest bond (to O)", "isotope": "127I", "quadrupole_coupling_size_MHz": 950, "highest_NQR_line_MHz": 280}, "O1": {"Vzz_1e21_V_per_m2": 14.0, "asymmetry": 0.41, "isotope": "17O", "quadrupole_coupling_size_MHz": 8.64, "highest_NQR_line_MHz": 2.51}, "O2": {"Vzz_1e21_V_per_m2": 14.9, "asymmetry": 0.28, "isotope": "17O", "quadrupole_coupling_size_MHz": 9.21, "highest_NQR_line_MHz": 2.72}, "O3": {"Vzz_1e21_V_per_m2": 14.1, "asymmetry": 0.23, "isotope": "17O", "quadrupole_coupling_size_MHz": 8.7, "highest_NQR_line_MHz": 2.58}}}, "structure": {"cell": {"a": 8.247, "b": 12.316, "c": 6.424, "beta": 93.88}, "sites": [["Na", "4e", 0, 0.1079, 0.25], ["H", "4e", 0, 0.9043, 0.25], ["I", "8f", 0.1921, 0.3751, 0.1204], ["O", "8f", 0.0916, 0.0862, 0.9017], ["O", "8f", 0.1612, 0.4398, 0.3653], ["O", "8f", 0.2121, 0.237, 0.2137]], "relaxed_in": "r²SCAN", "starting_structure": "a calculated one from the Alexandria database"}, "ground_state": {"method": "r²SCAN", "program": "dft", "energy_above_hull_meV_per_atom": 74, "magnetic_order": "none"}, "notes_on_the_results": {"notes": ["By Löwdin's projections, I's p orbital along the axis of Vzz holds 1.17 electrons, and the two across it 0.84 each on average. These counts move charge from anions to cations, so they compare only between sites with like neighbours, and to about 0.03 electron. In our tests such counts followed large changes of a gradient, but not always those of about 10%.", "Where the asymmetry is near 1, Vzz's sign and axis say little."]}, "run_times": {"this_property": ["r²SCAN single point with electric field gradients (20 atoms, 120 k-points): 15 s on 16 vCPUs (Intel Xeon).", "r²SCAN single point (20 atoms, 120 k-points): 15 s on 16 vCPUs (Intel Xeon).", "Together these used 8.0 vCPU-minutes."]}}